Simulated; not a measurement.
{"formula": "Mn(H2PO2)2", "space_group": "R-3", "property": "magnetic ground state among collinear orders", "method": {"name": "r²SCAN", "program": "dft", "known_error": "On insulators without a U in our tests, it told rightly whether a magnet has a net moment or is an antiferromagnet in 124 of 135, missed measured ordered moments by 0.4 μB on average, and gave an order to 9 of 22 that really have none. Its competing phases and elements may have used any of our builds. Put on one zero, their energies agreed within 0.13 meV per atom in nine of ten, but about one magnetic run in fifty ended in another state."}, "notes": ["The moments are spins alone, and a site's is that within a sphere whose radius is about 0.4 of its atom's shortest bond."], "caution": "Some of these results are doubtful; see the notes after them.", "values": {"magnetic_order": "antiferromagnetic", "kind_of_order_is_decided_in_this_method": true, "net_moment_μB_per_formula_unit": 0.0, "site_moments_μB": {"Mn": [4.18, -4.18]}, "list_of_orders": [{"order": "the ground state's order (spins opposed in all of the Mn–Mn pairs at 3.38 Å and none at 5.15 Å)", "energy_meV_per_magnetic_atom": -2.7}, {"order": "spins opposed in 2/3 of the Mn–Mn pairs at 3.38 Å and 1/3 at 5.15 Å", "energy_meV_per_magnetic_atom": -1.7}, {"order": "spins opposed in 2/3 of the Mn–Mn pairs at 3.38 Å and none at 5.15 Å", "energy_meV_per_magnetic_atom": -1.7}, {"order": "spins opposed in 1/3 of the Mn–Mn pairs at 3.38 Å and 2/3 at 5.15 Å", "energy_meV_per_magnetic_atom": -1.7}, {"order": "parallel spins", "energy_meV_per_magnetic_atom": 0}]}, "structure": {"cell": {"a": 20.627, "c": 8.046}, "sites": [["Mn", "18f", 0.0273, 0.2947, 0.3104], ["H", "18f", 0.04, 0.5003, 0.3526], ["H", "18f", 0.0351, 0.2024, 0.8772], ["H", "18f", 0.0701, 0.8869, 0.613], ["H", "18f", 0.0883, 0.8483, 0.1239], ["P", "18f", 0.0228, 0.7866, 0.0605], ["P", "18f", 0.0772, 0.5498, 0.2196], ["O", "18f", 0.0147, 0.7157, 0.1393], ["O", "18f", 0.023, 0.79, 0.8737], ["O", "18f", 0.0412, 0.5982, 0.194], ["O", "18f", 0.0798, 0.5072, 0.0707]], "relaxed_in": "r²SCAN", "starting_structure": "a calculated one from the Materials Project"}, "ground_state": {"method": "r²SCAN", "program": "dft", "energy_above_hull_meV_per_atom": 43}, "notes_on_the_results": {"notes": ["By their coarse meshes of k-points, the list's energies can be several meV off.", "Spins are opposed in all of the Mn–Mn pairs at 3.38 Å. The spins form alternating (001) layers, 2.7 Å apart.", "This is the lowest state found from 12 collinear starts. The list's distances and energies, per Mn, are from rougher runs with fewer k-points, on the structure relaxed from parallel spins. With the full k-points, and relaxed only where that promised a gain, this state lies 2.7 meV per Mn below parallel spins. Relaxing this order promised next to no gain, so its structure is the one to which the parallel start relaxed. The list leaves out further states, from −1.4 up.", "Without a U, the gap in r²SCAN of a compound with moments on an open d shell can be several times too narrow."]}}